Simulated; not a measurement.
{"formula": "Cs2AgTaS4", "space_group": "Fddd", "property": "band gap", "method": {"name": "HSE06, without phonons or spin–orbit coupling, but for the values that name the coupling", "program": "dft", "known_error": "In our tests on nine compounds of Cu with an early transition metal, HSE06 was usually too wide, by 0.3 eV on average, and in two such oxides of Ag it was within 0.25."}, "notes": ["HSE06's band edges were sought on its k-mesh, at points where the ground state's bands lie at or near their edges, and where its own levels pointed to a narrower gap. So a place that symmetry doesn't fix is usually taken from those bands, and is only rough.", "The change that spin–orbit coupling makes to the gap is from HSE06 made self-consistent with it.", "Coordinates of k are in the reciprocal axes of the conventional cell."], "values": {"band_gap_eV": 3.5, "gap_type": "indirect", "valence_top_at": "near k = (0.51, 0, 0.05)", "conduction_bottom_at": "near k = (0, 0.83, 0)", "least_direct_gap_eV": 3.64, "least_direct_gap_at": "near k = (0.48, 0.02, 0.02)", "band_gap_with_spin_orbit_eV": 3.47, "least_direct_gap_with_spin_orbit_eV": 3.62}, "structure": {"origin_choice": 2, "cell": {"a": 5.954, "b": 14.031, "c": 24.372}, "sites": [["Cs", "16g", 0.125, 0.125, 0.4452], ["Ag", "8a", 0.125, 0.125, 0.125], ["Ta", "8b", 0.125, 0.125, 0.625], ["S", "32h", 0.0907, 0.2789, 0.9297]], "relaxed_in": "r²SCAN+rVV10", "starting_structure": "a measured one from the Crystallography Open Database"}, "ground_state": {"method": "r²SCAN+rVV10", "program": "dft", "energy_above_hull_meV_per_atom": 0, "band_gap_eV": 2.84, "band_gap_with_spin_orbit_eV": 2.8, "magnetic_order": "none"}, "run_times": {"this_property": ["HSE06 single point with band energies (16 atoms, 24 k-points, bands at 4 k-points): 53 s on 32 vCPUs (Intel Xeon).", "HSE06 single point with band energies (16 atoms, 12 k-points, bands at 3 k-points): 21 s on 16 vCPUs (AMD EPYC).", "HSE06+SOC single point with band energies (16 atoms, 12 k-points, bands at 3 k-points): 89 s on 32 vCPUs (AMD EPYC).", "Together these used 81 vCPU-minutes."]}}